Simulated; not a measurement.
{"series": "Knocking atoms off amorphous HfO₂ with 6.7 OH per nm², along the normal", "what_changes": "the kicked atoms", "about": "These values are gathered from the members' own records, and the series may have further members that aren't given here. A pair of members is compared in the methods that have both. The methods disagree on it if two put it in opposite orders, each by more than any stated margin, and it's otherwise too close to tell if one is within that margin. Signs are counted likewise. A percentage is null where the mean size is within the margin. Agreement between methods doesn't show that they're right.", "quantities": [{"quantity": "the least kick that takes it off, in eV", "methods_and_checks": ["Molecular dynamics in r²SCAN in VASP, on few k-points, with each threshold found to within 3%. Where surfaces are compared, each has one site, chosen for its few bonds to the host, and beside a foreign atom if any is. It needn't be the easiest site. A group's atoms all get the same velocity, and the threshold for a recoil of just one of them could be quite different. A sample was searched again in other functionals. Three thresholds in r²SCAN were checked against electron-beam damage. A threshold's largest part is the energy to free an atom, which was checked by 24 elements' cohesive energies, without zero-point or spin–orbit terms. In r²SCAN those are a mean of 0.36 eV (6%) off, and the differences between elements 0.51 eV (25%), of which 94% have the right sign. The three thresholds meet the marks that were set beforehand, and those differences miss theirs, of 20%. Neither check has a surface of this sort, so it's unchecked."], "members": [{"member": "H from atom 103, with 1 bond to O", "note": "After a weaker kick it comes back while moving fast sideways, and might then bounce off.", "r²SCAN": 6.02}, {"member": "Hf from atom 68, with 7 bonds to O", "note": "HfO₃ leaves.", "r²SCAN": 26.6}, {"member": "Hf(OH) from atom 54, with 6 bonds to O", "note": "Hf(OH)₅ leaves. Its own record lists doubts.", "r²SCAN": 14.7, "PBEsol": 9.24, "RPBE": 5.04}, {"member": "Hf(OH) from atom 70, with 5 bonds to O", "note": "HfO(OH)₂ leaves. Its own record lists doubts.", "r²SCAN": 16.1}, {"member": "O from atom 82, with 3 bonds to Hf", "note": "After a weaker kick it comes back while moving fast sideways, and might then bounce off.", "r²SCAN": 12.0}, {"member": "OH from atom 102, with 1 bond to Hf", "note": "Its own record lists doubts.", "r²SCAN": 6.56}, {"member": "OH from atom 71, with 2 bonds to Hf", "r²SCAN": 7.86}]}, {"quantity": "the frozen removal energy, in eV", "methods_and_checks": ["In VASP, on few k-points. The energy to take the kicked atoms far away with every atom frozen, theirs and the slab's, as single points on the r²SCAN structure. The slab and the free atoms are each neutral, and each the lowest that a few starting spins led to. The other methods start from r²SCAN's electronic states, and only rVV10 has long-range dispersion. Nothing relaxes, so it's more than a desorption energy. It can't be measured."], "members": [{"member": "H from atom 103, with 1 bond to O", "r²SCAN": 5.12, "r²SCAN+rVV10": 5.14, "PBEsol": 5.42, "RPBE": 4.97, "HSE06": 5.14}, {"member": "Hf from atom 68, with 7 bonds to O", "r²SCAN": 24.61, "r²SCAN+rVV10": 24.96, "PBEsol": 24.66, "RPBE": 22.12, "HSE06": 24.68}, {"member": "Hf(OH) from atom 54, with 6 bonds to O", "note": "Its own record lists doubts.", "r²SCAN": 20.17, "r²SCAN+rVV10": 20.5, "PBEsol": 19.87, "RPBE": 17.65, "HSE06": 20.24}, {"member": "Hf(OH) from atom 70, with 5 bonds to O", "note": "Its own record lists doubts.", "r²SCAN": 19.89, "r²SCAN+rVV10": 20.29, "PBEsol": 19.57, "RPBE": 17.47, "HSE06": 19.91}, {"member": "O from atom 82, with 3 bonds to Hf", "r²SCAN": 9.81, "r²SCAN+rVV10": 9.89, "PBEsol": 10.1, "RPBE": 9.15, "HSE06": 9.46}, {"member": "OH from atom 102, with 1 bond to Hf", "note": "Its own record lists doubts.", "r²SCAN": 5.93, "r²SCAN+rVV10": 5.99, "PBEsol": 6.2, "RPBE": 5.51, "HSE06": 5.81}, {"member": "OH from atom 71, with 2 bonds to Hf", "r²SCAN": 6.42, "r²SCAN+rVV10": 6.51, "PBEsol": 6.65, "RPBE": 5.86, "HSE06": 6.29}], "agreement": {"margin": 0.1, "all methods": {"on_each_member's_sign": {"agree": 7, "disagree": 0}, "on_each_pair's_order": {"agree": 21, "disagree": 0}}, "r²SCAN+rVV10 against r²SCAN": {"on_each_member's_sign": {"agree": 7, "disagree": 0}, "on_each_pair's_order": {"agree": 21, "disagree": 0}, "mean_difference": 0.19, "mean_absolute_difference_as_percent_of_the_mean_size": 1.4, "mean_absolute_difference_in_changes_between_members_as_percent_of_their_mean_size": 2.0}, "PBEsol against r²SCAN": {"on_each_member's_sign": {"agree": 7, "disagree": 0}, "on_each_pair's_order": {"agree": 21, "disagree": 0}, "mean_difference": 0.0743, "mean_absolute_difference_as_percent_of_the_mean_size": 1.9, "mean_absolute_difference_in_changes_between_members_as_percent_of_their_mean_size": 3.2}, "RPBE against r²SCAN": {"on_each_member's_sign": {"agree": 7, "disagree": 0}, "on_each_pair's_order": {"agree": 21, "disagree": 0}, "mean_difference": -1.32, "mean_absolute_difference_as_percent_of_the_mean_size": 10.0, "mean_absolute_difference_in_changes_between_members_as_percent_of_their_mean_size": 13.1}, "HSE06 against r²SCAN": {"on_each_member's_sign": {"agree": 7, "disagree": 0}, "on_each_pair's_order": {"agree": 21, "disagree": 0}, "mean_difference": -0.06, "mean_absolute_difference_as_percent_of_the_mean_size": 0.8, "mean_absolute_difference_in_changes_between_members_as_percent_of_their_mean_size": 1.8}}}]}